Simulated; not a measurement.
{"formula": "Rb2KPdF6", "space_group": "I4/m", "property": "effective masses", "method": {"name": "r²SCAN without spin–orbit coupling or phonons, as the bare bands' conductivity masses, averaged over each edge's carriers at 300 K", "program": "The DFT code and BoltzTraP2 26.3.1"}, "notes": ["A carrier's mass is the harmonic mean over directions.", "The distance to the next band is the least at one k-point, among the states within 0.1 eV of the edge.", "The masses are averaged over magnetic domains.", "The moments are held in their order, which a real crystal may have lost at 300 K. Another order, even of nearly the same energy, can halve or double a heavy mass.", "Values are capped at 50 mₑ. A heavier mass is only rough, and the interpolation's noise can make it far too light.", "The remaining notes are on the crystal's structure and ground state.", "r²SCAN can choose the wrong magnetic order, or give one to a crystal that really has none."], "caution": "Some of these results are doubtful; see the notes after them.", "structure": {"cell": {"a": 6.156, "c": 9.451}, "sites": [["Rb", "4d", 0, 0.5, 0.25], ["K", "2a", 0, 0, 0], ["Pd", "2b", 0, 0, 0.5], ["F", "4e", 0, 0, 0.2681], ["F", "8h", 0.2213, 0.3458, 0]], "relaxed_in": "r²SCAN", "starting_structure": "a calculated one from the Alexandria database"}, "values": {"electron_mass_mₑ": "over 50", "electron_masses_by_direction_mₑ": {"in the ab plane": "over 50", "along c": "over 50"}, "electron_density_of_states_mass_mₑ": 30, "effective_density_of_conduction_states_at_300_K_per_cm3": 4.1e+21, "distance_to_the_next_conduction_band_of_its_spin_eV": 0.43, "hole_mass_mₑ": "over 50", "hole_masses_by_direction_mₑ": {"in the ab plane": "over 50", "along c": "over 50"}, "hole_density_of_states_mass_mₑ": 25, "effective_density_of_valence_states_at_300_K_per_cm3": 3.2e+21, "distance_to_the_next_valence_band_of_its_spin_eV": 1.11}, "ground_state": {"method": "r²SCAN", "program": "dft", "energy_above_hull_meV_per_atom": 0, "magnetic_order": "antiferromagnetic"}, "notes_on_the_results": {"notes": ["Electrons: 480 mₑ in the ab plane and 780 along c, with a harmonic mean of 550. Their density-of-states mass, with all bands and valleys, is 30.0 mₑ. At the edge's own wavevector, the next band of its spin lies 0.44 eV higher. Among the states within 0.1 eV of the edge, that vertical distance falls to about 0.43 eV.", "Holes: 230 mₑ in the ab plane and 95 along c, with a harmonic mean of 150. Their density-of-states mass, with all bands and valleys, is 25.1 mₑ. At the edge's own wavevector, the next band of its spin lies 1.18 eV lower. Among the states within 0.1 eV of the edge, that vertical distance falls to about 1.11 eV.", "The gap of these bands, 1.27 eV, is well under HSE06's, 3.05, so their edges may be other states than the real ones, or have other shapes.", "The magnetic cell is twice as large as the crystal's primitive cell. That folds the bands, so the next band can be the same one, brought from another wavevector.", "The remaining notes are on the crystal's structure and ground state.", "Without a U, the gap in r²SCAN of a compound with moments on an open d shell can be several times too narrow."], "on_the_method": {"known_error": "We have no test on magnets or on bands as narrow as its electrons' and holes', whose masses depend strongly on the functional, and whose real carriers often hop as small polarons."}}, "run_times": {"this_property": ["r²SCAN single point with band energies, 4 runs (20 atoms, 108 k-points, spin-polarised): from 42 s (bands at 85 k-points) to 2.4 min (bands at 320 k-points) on 16 vCPUs (Intel Xeon), summing to 5.5 min.", "BoltzTraP2, band interpolation and Boltzmann transport (20 atoms, 6 bands, 85 irreducible k-points): 3 s on 4 vCPUs (AMD EPYC).", "Together these used 89 vCPU-minutes."]}}